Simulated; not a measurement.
{"formula": "Mn4Ta2O9", "space_group": "P-3c1", "property": "magnetic ordering temperature, exchange couplings and magnons", "method": {"name": "r²SCAN linear response, with a classical Monte Carlo", "program": "The DFT code and UppASD 6.0.2"}, "notes": ["The spins are turned slightly, with all the electrons free to relax, and the energy is mapped on E = −Σ J e·e over pairs of unit vectors, so a positive J favours parallel spins.", "The magnons are from linear spin-wave theory without anisotropy.", "The response leaves out the U with which the crystal was relaxed.", "The Curie–Weiss temperature is much rougher than an ordering temperature, and can have the wrong sign where couplings compete.", "A coupling's neighbours are the number of such pairs that an atom of its first site has, on average.", "With the same couplings, quantum spins S would have mean-field and Curie–Weiss temperatures (S + 1)/S times as large as these classical ones.", "An element's sites are numbered as they come in the structure.", "The values leave out spin–orbit coupling.", "The remaining notes are on the crystal's structure and ground state.", "In our tests on oxides of divalent Mn or Ni, the gap in r²SCAN with a U was mostly too narrow, by up to 1.8 eV.", "r²SCAN+U can choose the wrong magnetic order, or give one to a crystal that really has none."], "values": {"neel_temperature_K": 132, "mean_field_temperature_K": 202, "curie_weiss_temperature_K": -266, "model_keeps_the_order": true, "magnon_bandwidth_meV": 24, "fastest_magnon_speed_km_per_s": 7.9, "slowest_magnon_speed_km_per_s": 4.7, "mean_spins_with_what_they_induce_μB": {"Mn1": 4.96, "Mn2": 4.95}, "chief_couplings": [{"pair": "Mn1–Mn2", "distance_Å": 3.08, "neighbours": 1, "spins": "parallel", "J_meV": -5.7}, {"pair": "Mn1–Mn2", "distance_Å": 4.0, "neighbours": 3, "spins": "opposed", "J_meV": -5.4}, {"pair": "Mn1–Mn2", "distance_Å": 4.09, "neighbours": 1, "spins": "parallel", "J_meV": -0.45}, {"pair": "Mn1–Mn2", "distance_Å": 5.55, "neighbours": 3, "spins": "opposed", "J_meV": -0.5}, {"pair": "Mn1–Mn1", "distance_Å": 3.12, "neighbours": 3, "spins": "opposed", "J_meV": -12.0}, {"pair": "Mn1–Mn1", "distance_Å": 5.32, "neighbours": 6, "spins": "parallel", "J_meV": -0.47}, {"pair": "Mn2–Mn2", "distance_Å": 3.44, "neighbours": 3, "spins": "opposed", "J_meV": -14.2}, {"pair": "Mn2–Mn2", "distance_Å": 6.34, "neighbours": 3, "spins": "opposed", "J_meV": -0.7}]}, "measured": ["The measured magnetic order is antiferromagnetic, in ferromagnetic chains along c, coupled antiferromagnetically, at 1 K, by neutron diffraction, on a powder (Panja et al., arXiv:1904.10671, 2019).", "The measured Néel temperature is 102 K, by neutron diffraction, on a powder (Narayanan et al., Physical Review B, 2018).", "A real order can be non-collinear, or repeat over a longer distance than any of the few arrangements that are calculated.", "Measured: Néel temperature 104 K (corundum type)."], "structure": {"cell": {"a": 5.324, "c": 14.351}, "sites": [["Mn", "4d", "1/3", "2/3", 0.0185], ["Mn", "4d", "1/3", "2/3", 0.3036], ["Ta", "4c", 0, 0, 0.1432], ["O", "6f", 0.2769, 0, 0.25], ["O", "12g", 0.0274, 0.3353, 0.9139]], "relaxed_in": "r²SCAN+U (U = 1.7 eV on Mn)", "starting_structure": "a calculated one from the Materials Project"}, "ground_state": {"method": "r²SCAN+U", "program": "dft", "energy_above_hull_meV_per_atom": 0, "magnetic_order": "antiferromagnetic"}, "notes_on_the_results": {"notes": ["In this calculation it is an insulator.", "All of one atom's couplings add up to: Mn1 +45.2, Mn2 +56.7 meV. In such a sum each counts as positive where it favours this order. The model fades them out between 7 and 14 Å, and each sum is of the faded ones, though the chief couplings are given whole. In the model, parallel spins lie 60 meV per spin above this order, with the structure held.", "In the model this order is stable against every small turn, so no spiral, canting or other order lies lower.", "The response is on a k-mesh of 72 points, with a smearing of 0.05 eV.", "For Cr, Mn, Fe and Ni, r²SCAN's couplings are usually too strong (judging by Alaei et al., arXiv:2504.15764). Classical spins order too low, which partly hides that in the temperature."]}, "run_times": {"this_property": ["r²SCAN single point (30 atoms, 50 k-points, spin-polarised, light settings): 18 s on 4 vCPUs (AMD EPYC).", "r²SCAN single point with exchange couplings (30 atoms, 72 k-points, spin-polarised): 12 min on 16 vCPUs (Intel Xeon).", "UppASD, classical Heisenberg Monte Carlo temperature scan with the model's ground state and spin waves (8 spins and 978 couplings per cell, supercells of some thousands of spins): 3.0 min on 2 vCPUs (AMD EPYC).", "Together these used 3.2 vCPU-hours."]}}